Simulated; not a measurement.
{"formula": "Rb2CuCl2F4", "space_group": "I4/mmm", "property": "refractive index and optical absorption", "method": {"name": "r²SCAN by independent particles, moved to HSE06's gap, without excitons, local fields, phonons or spin–orbit coupling", "program": "dft", "known_error": "We have no test on magnets, and in our tests on 54 other crystals with direct gaps over 1.2 eV, it missed the refractive index measured below the gap by 3% on average."}, "notes": ["The onsets share the error of HSE06's gap. In our tests on 44 magnetic insulators of 3d metals, HSE06 missed the measured gap, mostly an edge of absorption, by 0.7 eV on average, and was usually too wide.", "The remaining notes are on the crystal's structure and ground state.", "r²SCAN can choose the wrong magnetic order, or give one to a crystal that really has none."], "caution": "Some of these results are doubtful; see the notes after them.", "values": {"refractive_index_at_long_wavelengths": 1.82, "electronic_permittivity": 3.32, "refractive_index_at_589_nm": 1.92, "refractive_index_at_589_nm_by_polarisation": {"across c": 1.59, "along c": 2.45}, "birefringence_at_long_wavelengths": 0.669, "birefringence_at_589_nm": 0.859, "abbe_number": null, "onset_of_direct_absorption_at_1_per_μm_eV": 3.61, "onset_above_band_gap_eV": 0.95, "onset_of_direct_absorption_at_10_per_μm_eV": 3.75, "direct_absorption_at_589_nm_per_μm": 0, "efficiency_of_an_ideal_solar_cell_0.5_μm_thick_by_direct_absorption_percent": 1.0}, "structure": {"cell": {"a": 6.751, "c": 7.328}, "sites": [["Rb", "4d", 0, 0.5, 0.25], ["Cu", "2a", 0, 0, 0], ["Cl", "4e", 0, 0, 0.3578], ["F", "8h", 0.1947, 0.1947, 0]], "relaxed_in": "r²SCAN", "starting_structure": "a calculated one from the Alexandria database"}, "ground_state": {"method": "r²SCAN", "program": "dft", "energy_above_hull_meV_per_atom": 71, "magnetic_order": "antiferromagnetic"}, "notes_on_the_results": {"notes": ["Every transition is moved up by 1.60 eV, which makes the least direct gap 2.65 eV, as in HSE06. That is also its band gap.", "The transition across r²SCAN's least direct gap is forbidden or nearly so: its Kane energy 2|p|²/m is under 0.01 eV. The first transition at that point whose mean Kane energy is 1 eV or more lies 1.11 eV higher.", "Direct absorption that is under 1 per μm, but can still matter in a thick piece, begins at the least direct gap of 2.65 eV.", "Some polarisation reaches 1 per μm at 3.59 eV, and at 3.71 eV all of them do, a spread of 0.12 eV. By axis, it is first reached at 3.59 eV across c and 3.71 eV along c.", "Up to 10 eV, the mean ε₂, smoothed by 0.1 eV, has 6 peaks, of which the lowest in energy and the most prominent are 11 at 3.9 eV, 2.3 at 5.8 eV, 1.3 at 6.7 eV and 1.8 at 9.2 eV.", "The mean index rises by 0.0984 from 656 to 486 nm, for an Abbe number of 9.4, which doesn't count, since the crystal absorbs at or near those wavelengths.", "Sunlight (AM1.5G) offers 4.5 mA/cm² above the band gap of 2.65 eV, of which a film 500 nm thick on a mirror, with no reflection at its front, absorbs 0.5. With only the radiative loss of a perfect absorber with that gap, a film's efficiency would be 1.0%. That is as uncertain as the absorption near the edge.", "The shift exceeds the gap that it corrects, so the strength of the absorption near the edge is uncertain. Where that absorption is strong, the index is uncertain too, even at long wavelengths. In a magnet one shift for all transitions is crude, and those within an ion's own shell, which colour many such crystals, are missing. Local fields, which are strong in a molecule or a molecular ion, would lower the index most along its bonds, and can halve the birefringence.", "The order of its spins splits polarisations that the given structure makes alike, so the spread of the onsets is unsure, and the birefringence may owe something to that order.", "The remaining notes are on the crystal's structure and ground state.", "Without a U, the gap in r²SCAN of a compound with moments on an open d shell can be several times too narrow."]}, "run_times": {"this_property": ["HSE06 single point with band energies (18 atoms, 30 k-points, bands at 4 k-points, spin-polarised): 44 s on 16 vCPUs (Intel Xeon).", "r²SCAN single point with independent-particle optics (18 atoms, 108 k-points, 145 bands, k·p interpolation between the k-points, spin-polarised): 96 s on 16 vCPUs (Intel Xeon).", "r²SCAN single point with independent-particle optics (18 atoms, 108 k-points, 1 k-point for the optics, 25 empty bands, spin-polarised): 47 s on 16 vCPUs (Intel Xeon).", "Together these used 50 vCPU-minutes."]}}